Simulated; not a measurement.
{"formula": "CuGaSeS", "space_group": "I2_12_12_1", "property": "point defect", "of": {"defect": "Si on Ga's site"}, "method": {"name": "HSE06 supercell at one k-point, with the atoms held where r²SCAN left them after a search in PBEsol, and corrected for its size", "program": "VASP 6.6.1, with our DFT code for the band gap and the permittivities, and pydefect 0.10.1 for the correction", "known_error": "Twenty donors' levels were 0.13 eV from measured ones on average, but the eight deeper than 0.1 eV were 0.3 off and the worst 1.2."}, "notes": ["Charges from +1 to −1 were calculated, in a supercell of 48 atoms whose images lie 10.2 Å apart. There, at one mean-value k-point, away from Γ, VASP relaxed twelve defect structures with PBEsol, and then, with r²SCAN, the best at each charge that the defect held. A relaxation stops, often at its first step in the second functional, once it is predicted to gain under 4 meV more in the first or 8 meV in the second, and that gain is counted. One that runs out of steps may have up to 50 meV left. The size correction (after Kumagai and Oba) uses a static permittivity of 10.4 to 11.2 by axis.", "Only the nearest neighbours are listed, so longer bonds may be left out.", "A shallow level's depth isn't the hybrid's own, since the model takes its mass and permittivity from the study in r²SCAN.", "The remaining notes are on the crystal's structure and ground state.", "r²SCAN puts Cu's and Ag's filled d levels too high, so such a compound's gap is typically 0.6 to 1.1 eV too narrow, and can close."], "values": {"host_band_gap_eV": 1.74, "stable_charges": [1, 0], "transition_levels": [{"charges": "+1/0", "above_valence_band_eV": 1.72, "below_conduction_band_eV": 0.02, "kind": "shallow donor"}]}, "structure": {"cell": {"a": 5.437, "b": 5.477, "c": 10.821}, "sites": [["Cu", "4c", 0, 0.25, 0.1101], ["Ga", "4c", 0, 0.25, 0.6216], ["Se", "4a", 0.7593, 0, 0.25], ["S", "4b", 0.25, 0.9949, 0]], "relaxed_in": "r²SCAN", "starting_structure": "a calculated one from the Materials Project"}, "ground_state": {"method": "r²SCAN", "program": "our DFT code", "energy_above_hull_meV_per_atom": 8, "magnetic_order": "none"}, "notes_on_the_results": {"notes": ["VASP then ran HSE06 on three of the defect's structures and on the perfect cell, with the atoms held. Those are the states that were stable in r²SCAN or might become so, and the hybrid hasn't tested any other charge. The valence-band top is the perfect cell's highest level, moved by r²SCAN's step from its k-point to the true top, and the gap of 1.7 eV is HSE06's by our DFT code.", "As the Fermi level rises through the gap, the defect's charge goes from +1 to 0. (+1/0) is shallow: no deeper state of its electron was found, and a hydrogen-like model with a calculated band mass of 0.15 free-electron masses binds it by roughly 0.017 eV. No negative state was found to be stable in the gap (though the crossing (+1/−1) lies only 0.14 eV inside the conduction band).", "Counting from the valence-band top, the study from r²SCAN's energies, in the same gap, has (+1/0) shallow, about 0.017 eV from the conduction-band bottom by a hydrogen-like model.", "At a charge of +1, it has 2 S at 2.18 Å and 2 Se at 2.32 Å, where Ga had 2 S at 2.32 Å and 2 Se at 2.41 Å."]}, "run_times": {"this_property": ["Our DFT code, r²SCAN single point (8 atoms, 72 k-points): 7 s on 4 vCPUs (Intel Xeon 6975P-C).", "Our DFT code, HSE06 single point with band energies (8 atoms, 5×5×5 k-mesh, bands at 1 k-point): 80 s on 16 vCPUs (AMD EPYC).", "Our DFT code, r²SCAN single point with band energies (8 atoms, 128 k-points, bands at 4 k-points): 19 s on 4 vCPUs (AMD EPYC).", "Our DFT code, r²SCAN DFPT Γ-point phonons, permittivity and Born charges with their ground state (8 atoms, 128 k-points, 10×10×10 k-mesh for the density and further k-points of its own for the field's response): 81 s on 16 vCPUs (AMD EPYC).", "pydefect, finite-size charge corrections, 15 runs: 2 to 4 s each on 4 vCPUs, summing to 38 s.", "Its runs, timed or not, include those on the perfect crystal, and the semilocal search for the defect's structures."]}}